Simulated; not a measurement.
{"formula": "K3CeAc2O6", "space_group": "C2/m", "property": "effective masses", "method": {"name": "r²SCAN+U without spin–orbit coupling or phonons, as the bare bands' conductivity masses, averaged over each edge's carriers at 300 K", "program": "The DFT code and BoltzTraP2 26.3.1"}, "notes": ["A carrier's mass is the harmonic mean over directions.", "The distance to the next band is the least at one k-point, among the states within 0.1 eV of the edge.", "A density-of-states mass is that of one band with both spins which would hold as many carriers.", "Spin–orbit coupling on its heavy atoms can change the masses markedly.", "The moments are held in their order, which a real crystal may have lost at 300 K. Another order, even of nearly the same energy, can halve or double a heavy mass.", "Values are capped at 50 mₑ. A heavier mass is only rough, and the interpolation's noise can make it far too light.", "These masses can depend strongly on the U, and with the same U two codes differed by a quarter in one of our tests. Real carriers in such a crystal may hop as small polarons, which are left out.", "The remaining notes are on the crystal's structure and ground state.", "In our tests on UO₂, CeO₂ and CeF₃, the gap in r²SCAN+U was about 1 to 3 eV too narrow (against the measured gaps in Chen and Kaltsoyannis, J. Phys. Chem. C 126, 11426, 2022; Lukens et al., Chemical Science, 2023; and Itoh et al., Journal of Luminescence, 2009).", "r²SCAN+U can choose the wrong magnetic order, or give one to a crystal that really has none."], "caution": "Some of these results are doubtful; see the notes after them.", "values": {"electron_mass_mₑ": 0.48, "electron_masses_by_direction_mₑ": {"at 5° from the normal to the bc plane": 0.47, "across that direction": 0.48}, "electron_density_of_states_mass_mₑ": 0.38, "effective_density_of_conduction_states_at_300_K_per_cm3": 5.9e+18, "conduction_bottom_at": "Γ", "distance_to_the_next_conduction_band_of_its_spin_eV": 0.7, "distance_to_the_conduction_bottom_of_the_other_spin_eV": 0.02, "hole_mass_mₑ": "over 50", "hole_masses_by_direction_mₑ": {"at 6° from c": "over 50", "at 6° from the normal to the bc plane": "over 50", "along b": "over 50"}, "hole_density_of_states_mass_mₑ": 19, "effective_density_of_valence_states_at_300_K_per_cm3": 2e+21, "valence_top_at": "Γ", "distance_to_the_next_valence_band_of_its_spin_eV": 2.72, "distance_to_the_valence_top_of_the_other_spin_eV": 2.74}, "structure": {"cell": {"a": 6.561, "b": 11.37, "c": 6.62, "beta": 109.24}, "sites": [["K", "2a", 0, 0, 0], ["K", "4g", 0, 0.3383, 0], ["Ce", "2d", 0, 0.5, 0.5], ["Ac", "4h", 0, 0.1669, 0.5], ["O", "4i", 0.2426, 0, 0.695], ["O", "8j", 0.2262, 0.339, 0.696]], "relaxed_in": "r²SCAN+U (U = 1 eV on Ce)", "starting_structure": "a calculated one from the Alexandria database"}, "ground_state": {"method": "r²SCAN+U", "program": "dft", "energy_above_hull_meV_per_atom": 4, "magnetic_order": "ferromagnetic", "kind_of_order_is_decided_in_this_method": false}, "notes_on_the_results": {"notes": ["Holes, whose edge lies at Γ: 140 mₑ at 6° from c, 310 at 6° from the normal to the bc plane and 630 along b, with a harmonic mean of 250. Their density-of-states mass, that of one band with both spins which would hold as many carriers as all their valleys do, is 18.7 mₑ. At the edge's own wavevector, the next band of its spin lies 2.77 eV lower. Among the states within 0.1 eV of the edge, that vertical distance falls to about 2.72 eV. The other spin's edge lies about 2.74 eV lower.", "The gap of these bands, 1.26 eV, is well under HSE06's, 2.57, so their edges may be other states than the real ones, or have other shapes.", "The conduction band may be cerium's 4f, which r²SCAN misplaces.", "The remaining notes are on the crystal's structure and ground state.", "The magnetic order is undecided, since the lowest states are too close to rank with confidence."], "on_the_method": {"known_error": "We have no test on magnets or on bands as narrow as its holes', whose masses depend strongly on the functional and the U, and whose real carriers often hop as small polarons."}}, "run_times": {"this_property": ["r²SCAN+U single point with band energies, 6 runs (12 atoms, 192 k-points, spin-polarised): from 18 s (bands at 77 k-points) to 84 s (bands at 270 k-points) on 16 vCPUs, summing to 5.2 min.", "BoltzTraP2, band interpolation and Boltzmann transport (12 atoms, 4 bands, 536 irreducible k-points): 4 s on 4 vCPUs (AMD EPYC).", "Together these used 83 vCPU-minutes."]}}